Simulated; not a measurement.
{"formula": "VSbO2F6", "space_group": "P-1", "property": "effective masses", "method": {"name": "r²SCAN+rVV10 without spin–orbit coupling or phonons, as the bare bands' conductivity masses, averaged over each edge's carriers at 300 K", "program": "The DFT code and BoltzTraP2 26.3.1"}, "notes": ["A carrier's mass is the harmonic mean over directions.", "The distance to the next band is the least at one k-point, among the states within 0.1 eV of the edge.", "A density-of-states mass gives the effective density of states at 300 K, and can lie under the conductivity mass where a band isn't parabolic.", "Values are capped at 50 mₑ. A heavier mass is only rough, and the interpolation's noise can make it far too light.", "Coordinates of k are in the reciprocal axes of the conventional cell.", "The remaining notes are on the crystal's structure and ground state.", "In our tests on thirteen oxides of pentavalent V, the gap in r²SCAN was from 13% narrower than the measured one to 30% wider, and more often wider."], "caution": "Some of these results are doubtful; see the notes after them.", "values": {"electron_mass_mₑ": 17, "electron_masses_by_direction_mₑ": {"at 3° from [10−1]": 6.7, "at 2° from b": "over 50", "at 13° from [101]": "over 50"}, "electron_mass_within_layers_mₑ": 12, "electron_density_of_states_mass_mₑ": 15, "effective_density_of_conduction_states_at_300_K_per_cm3": 1.5e+21, "conduction_bottom_at": "zone-boundary point k = (0.5, 0.5, 0)", "distance_to_the_next_conduction_band_eV": 0.14, "hole_mass_mₑ": 16, "hole_masses_by_direction_mₑ": {"along [10−1]": 6.2, "at 4° from b": 49, "at 15° from [101]": "over 50"}, "hole_mass_within_layers_mₑ": 11, "hole_density_of_states_mass_mₑ": 19, "effective_density_of_valence_states_at_300_K_per_cm3": 2.1e+21, "valence_top_at": "near k = (−0.26, 0.06, 0.23)", "distance_to_the_next_valence_band_eV": 0.19}, "structure": {"cell": {"a": 5.611, "b": 6.834, "c": 7.135, "alpha": 93.02, "beta": 69.89, "gamma": 90.18}, "sites": [["V", "2i", 0.1715, 0.2067, 0.2226], ["Sb", "2i", 0.3907, 0.7528, 0.2549], ["O", "2i", 0.1451, 0.9641, 0.2601], ["O", "2i", 0.4543, 0.2215, 0.0411], ["F", "2i", 0.0306, 0.7488, 0.9042], ["F", "2i", 0.166, 0.5658, 0.2039], ["F", "2i", 0.2228, 0.7391, 0.5359], ["F", "2i", 0.2333, 0.3024, 0.4296], ["F", "2i", 0.3898, 0.0537, 0.7089], ["F", "2i", 0.3784, 0.4459, 0.7571]], "relaxed_in": "r²SCAN+rVV10", "starting_structure": "a calculated one from the Open Quantum Materials Database"}, "ground_state": {"method": "r²SCAN+rVV10", "program": "dft", "energy_above_hull_meV_per_atom": 0, "magnetic_order": "none"}, "notes_on_the_results": {"notes": ["Electrons, whose edge lies at the zone-boundary point k = (0.5, 0.5, 0): 6.68 mₑ at 3° from [10−1], 68 at 2° from b and 100 at 13° from [101], with a harmonic mean of 17.3. Within the layers the mass runs from 6.69 mₑ at 2° from [10−1] to 68 along b, with a harmonic mean of 12.2, or 11.8 with the heavier counted as 50. Their density-of-states mass, with all bands and valleys, is 15.0 mₑ. At the edge's own wavevector, the next band lies 0.33 eV higher. Among the states within 0.1 eV of the edge, that vertical distance falls to about 0.14 eV.", "Holes, whose edge lies at a point near k = (−0.26, 0.06, 0.23): 6.22 mₑ along [10−1], 49.3 at 4° from b and 330 at 15° from [101], with a harmonic mean of 16.3. Within the layers the mass runs from 6.22 mₑ along [10−1] to 49.4 at 2° from the normal to the ac plane, with a harmonic mean of 11.0. Their density-of-states mass, with all bands and valleys, is 19.3 mₑ. At the edge's own wavevector, the next band lies 0.36 eV lower. Among the states within 0.1 eV of the edge, that vertical distance falls to about 0.19 eV.", "HSE06 puts the valence top at zone-boundary point k = (0, 0, 0.5), so the holes' masses may differ from these.", "The remaining notes are on the crystal's structure and ground state.", "The crystal's relaxation moved far from the starting structure."], "on_the_method": {"known_error": "We have no test on bands as narrow as its electrons' and holes', whose masses depend strongly on the functional, and whose real carriers often hop as small polarons."}}, "run_times": {"this_property": ["r²SCAN+rVV10 single point with band energies, 4 runs (20 atoms, 36 k-points): from 13 s (bands at 106 k-points) to 23 s (bands at 320 k-points) on 16 vCPUs (AMD EPYC), summing to 71 s.", "r²SCAN+rVV10 single point with band energies (20 atoms, 36 k-points, bands at 1 k-point): 14 s on 4 vCPUs (AMD EPYC).", "BoltzTraP2, band interpolation and Boltzmann transport (20 atoms, 9 bands, 372 irreducible k-points): 6 s on 4 vCPUs (AMD EPYC).", "Together these used 20 vCPU-minutes."]}}